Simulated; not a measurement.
{"formula": "ScFeRu", "space_group": "Imma", "property": "relaxed structure and formation energy", "method": {"name": "r²SCAN", "program": "dft", "known_error": "On magnetic metals in our tests, it missed measured formation enthalpies by 0.08 eV per atom and volumes by 2% on average. Its competing phases and elements may have used any of our builds. Put on one zero, their energies agreed within 0.13 meV per atom in nine of ten, but about one magnetic run in fifty ended in another state."}, "notes": ["A learned potential took the relaxation's first steps, and DFT finished it. No distortion of lower symmetry was looked for, except any that an order of spins or orbitals brings, so the crystal may be unstable against one.", "The hull is built from a list of measured and predicted phases of these elements, in the same method. Most of those were relaxed by a learned potential and then loosely by DFT, which in a few left the potential's cell as it was.", "In our tests the cohesive energies of 22 transition metals missed by 0.4 eV per atom on average, and a compound carries its elements' errors in proportion.", "The states at the Fermi level are averaged over about 0.1 eV.", "The formation energy is relative to hcp Sc (ferromagnetic in r²SCAN, unlike the real metal; the moments lower that metal by about 40 meV per Sc atom), ferromagnetic bcc Fe and hcp Ru.", "Our list of phases has no other structure of this formula, so none was compared.", "r²SCAN puts the magnetic metals Cr, Fe and Co too low in energy beside many of their compounds, so one that has been made can seem unstable, most of all where that element is among its competing phases. In our tests, the formation energies of CoSb, Co₂P, Zr₂Co, HfCo₂, FeGe, FeSi and Cr₃Si lay about 0.1 to 0.2 eV per atom above measured ones, but those of Pt's alloys with Cr or Fe (CrPt₃, FePt, FePt₃ and Fe₃Pt) lay about as far below.", "r²SCAN can give a metal moments that are too large, or that the real one lacks, and can choose the wrong order."], "values": {"formation_energy_eV_per_atom": -0.338, "energy_above_hull_meV_per_atom": 34, "cohesive_energy_eV_per_atom": 5.33, "band_gap_eV": 0.0, "states_at_fermi_level_per_eV_per_atom": 0.63, "unenhanced_sommerfeld_coefficient_mJ_per_K2_per_mol_of_atoms": 1.49, "density_g_per_cm3": 7.18, "volume_Å3_per_atom": 15.56, "magnetic_order": "ferromagnetic", "kind_of_order_is_decided_in_this_method": true, "net_moment_μB_per_formula_unit": 2.53, "dimensions_of_bonding": 3, "is_polar": false, "nearest_neighbours_Å": {"Fe–Fe": 2.51, "Fe–Ru": 2.54, "Sc–Fe": 2.97}, "neighbours": {"Sc": "6 Fe (2 at 2.97 and 4 at 3.02 Å), 6 Ru at 2.97 Å and 4 Sc (2 at 3.07 and 2 at 3.17 Å)", "Fe": "2 Fe at 2.51 Å, 4 Ru at 2.54 Å and 6 Sc (2 at 2.97 and 4 at 3.02 Å) [icosahedron]", "Ru": "4 Fe at 2.54 Å, 2 Ru at 2.60 Å and 6 Sc at 2.97 Å [icosahedron]"}, "lowest_mixture_of_other_formulas": [{"formula": "ScRu", "space_group": "Pm-3m", "share_of_atoms": 0.667, "formation_energy_eV_per_atom": -0.559, "structure_is_from": "the Materials Project"}, {"formula": "Fe", "share_of_atoms": 0.333}], "energy_above_that_mixture_meV_per_atom": 34}, "structure": {"cell": {"a": 5.026, "b": 5.199, "c": 7.145}, "sites": [["Sc", "4e", 0, 0.25, 0.6263], ["Fe", "4c", 0.25, 0.25, 0.25], ["Ru", "4a", 0, 0, 0]], "relaxed_in": "r²SCAN", "before_relaxation": {"source": "a calculated one from the Alexandria database", "space_group": "Imma", "cell": {"a": 4.916, "b": 5.236, "c": 7.171}, "sites": [["Sc", "4e", 0, 0.25, 0.6236], ["Fe", "4c", 0.25, 0.25, 0.25], ["Ru", "4a", 0, 0, 0]]}}, "run_times": {"relaxation_and_ground_state": ["The learned potential PET-OMat, first guess at the structure, which DFT may not use (6 atoms): 9 s on 4 vCPUs (AMD EPYC).", "r²SCAN single point (6 atoms, 5×5×5 k-mesh, spin-polarised): 15 s on 4 vCPUs (AMD EPYC).", "r²SCAN relaxation, 3 runs (spin-polarised, 6 steps): from 12 s (6 atoms, 432 k-points) to 32 s (12 atoms, 200 k-points) on 16 vCPUs (AMD EPYC), summing to 70 s.", "r²SCAN single point, 5 runs (6 atoms): from 10 s (8×8×8 k-mesh, light settings) to 32 s (10×10×10 k-mesh, spin-polarised) on 4 vCPUs (AMD EPYC), summing to 94 s.", "r²SCAN single point, 9 runs (spin-polarised): from 10 s (12 atoms, 256 k-points, light settings) to 31 s (24 atoms, 128 k-points, light settings) on 16 vCPUs (AMD EPYC), summing to 2.8 min.", "r²SCAN single point with band energies (6 atoms, 10×10×10 k-mesh, bands at 371 k-points, spin-polarised): 19 s on 16 vCPUs (AMD EPYC).", "Together these used 76 vCPU-minutes."]}}